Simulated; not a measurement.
{"formula": "Sr5In3", "space_group": "P6_3/mcm", "property": "electric field gradients and quadrupole couplings", "method": {"name": "r²SCAN", "program": "dft", "known_error": "These runs use the DFT code's usual PAW data, as the ground state did."}, "notes": ["The gradients are for atoms at rest. Vzz is the tensor's principal value of largest size. A coupling is the size of eQVzz/h, for the isotope's tabulated quadrupole moment Q (Stone, IAEA, INDC(NDS)-0833, 2021). A site's number counts its element's sites in the structure's order.", "Spin–orbit coupling is left out, which can move the gradients at and beside In. In our tests it moved some heavy elements' by next to nothing, and Bi's in Bi₂Se₃ by over half."], "caution": "Some of these results are doubtful; see the notes after them.", "structure": {"cell": {"a": 10.217, "c": 7.017}, "sites": [["Sr", "4d", "1/3", "2/3", 0], ["Sr", "6g", 0.2685, 0, 0.25], ["In", "6g", 0.6075, 0, 0.25]], "relaxed_in": "r²SCAN", "starting_structure": "a calculated one from the Alexandria database"}, "values": {"sites": {"Sr1": {"Vzz_1e21_V_per_m2": 5.67, "asymmetry": 0.02, "isotope": "87Sr", "quadrupole_coupling_size_MHz": 41.8, "highest_NQR_line_MHz": 6.97}, "Sr2": {"Vzz_1e21_V_per_m2": -5.32, "asymmetry": 0.13, "isotope": "87Sr", "quadrupole_coupling_size_MHz": 39.2, "highest_NQR_line_MHz": 6.53}, "In": {"Vzz_1e21_V_per_m2": -18.6, "asymmetry": 0.46, "Vzz_axis": "at right angles to c", "isotope": "115In", "quadrupole_coupling_size_MHz": 348, "highest_NQR_line_MHz": 56.9}}}, "ground_state": {"method": "r²SCAN", "program": "dft", "energy_above_hull_meV_per_atom": 45, "magnetic_order": "antiferromagnetic"}, "notes_on_the_results": {"notes": ["At Sr1 and Sr2, a coarser mesh of k-points may change the gradient by up to a quarter, or by 0.04 × 10²¹ V/m² where it is small.", "The gradients are those of the magnetic state, whose order, uneven filling of the orbitals or slight distortion can give a site a gradient or an asymmetry that the structure's symmetry forbids. Where it makes a site's atoms differ, the largest is given. Vzz runs from −18.6 to −17.8 at In and from −5.32 to −4.96 at Sr2. An NQR line leaves out the hyperfine field of that order, which would split it.", "The remaining notes are on the crystal's structure and ground state.", "Another structure of this formula, a measured one (COD 7222696) in space group I4/mcm, lies 34 meV per atom below the crystal.", "Only some starts reach its moments, and DFT often gives such a metal moments that the real one lacks, so this one's may not be real.", "In its magnetic order, a distortion strains the crystal by up to 0.2% and shifts atoms by up to 0.01 Å, which is averaged out in the structure that is given."]}, "run_times": {"this_property": ["r²SCAN single point with electric field gradients (32 atoms, 108 k-points, spin-polarised): 3.0 min on 16 vCPUs (Intel Xeon).", "r²SCAN single point with electric field gradients on a coarser k-mesh as a check (32 atoms, 40 k-points, spin-polarised): 3.3 min on 16 vCPUs (Intel Xeon).", "Together these used 1.7 vCPU-hours."]}}